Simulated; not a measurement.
{"formula": "Pb2NpCl8", "space_group": "C2/m", "property": "refractive index and optical absorption", "method": {"name": "r²SCAN+rVV10 by independent particles, moved to HSE06's gap, without excitons, local fields, phonons or spin–orbit coupling", "program": "dft", "known_error": "We have no test on magnets, and in our tests on 54 other crystals with direct gaps over 1.2 eV, it missed the refractive index measured below the gap by 3% on average."}, "notes": ["In a magnet one shift for all transitions is crude, and those within an ion's own shell, which colour many such crystals, are missing. With Pb and Np, spin–orbit coupling could lower the edge by anything from almost nothing to about 1.2 eV, and no value from this spectrum is corrected for that. If p, d or f levels of Pb and Np form a band edge, spin–orbit coupling mixes them, which can brighten a weak or forbidden transition, though not one that parity forbids, and can shrink the spread between polarisations. r²SCAN+rVV10 misplaces the f levels of Np, so the transitions from or to them are unreliable.", "Spin–orbit coupling, which is left out, splits a partly filled f shell, and may change the gap and this spectrum markedly.", "The onsets share the error of HSE06's gap. We have no test on such magnets, and in our tests on four magnetic dioxides of actinides HSE06 missed the measured gap by 0.3 eV on average.", "Coordinates of k are in the reciprocal axes of the conventional cell.", "The remaining notes are on the crystal's structure and ground state.", "A partly filled 5f shell has several states in r²SCAN, and a calculation can end in one that is up to 0.1 eV per atom above the lowest, with another gap and another ranking of the magnetic orders.", "The ground state's moments on neptunium are the spins alone, without the orbital moments that spin–orbit coupling brings. The real moments on neptunium, and their order, may be quite different, or they may vanish.", "r²SCAN puts the filled 5f levels of neptunium too high and the empty ones too low, so the real gap may be much wider than r²SCAN's, as it was by 1.5 to 2 eV in our tests of three dioxides.", "With spin–orbit coupling a gap in r²SCAN+rVV10 is usually too narrow, so it needn't be nearer the real one than the gap without.", "r²SCAN+rVV10 can choose the wrong magnetic order, or give one to a crystal that really has none."], "caution": "The crystal's structure or ground state is in some doubt; see the notes after the results.", "values": {"refractive_index_at_long_wavelengths": 1.94, "electronic_permittivity": 3.77, "refractive_index_at_589_nm": 2.0, "refractive_index_at_589_nm_by_polarisation": {"along b": 1.95, "at 38° from c": 1.98, "at 20° from a": 2.06}, "birefringence_at_long_wavelengths": 0.093, "birefringence_at_589_nm": 0.106, "abbe_number": 23, "onset_of_direct_absorption_at_1_per_μm_eV": 3.27, "onset_above_band_gap_eV": 0.12, "onset_of_direct_absorption_at_10_per_μm_eV": 4.55, "direct_absorption_at_589_nm_per_μm": 0, "efficiency_of_an_ideal_solar_cell_0.5_μm_thick_by_direct_absorption_percent": 1.4}, "structure": {"cell": {"a": 12.098, "b": 9.174, "c": 6.133, "beta": 108.47}, "sites": [["Pb", "4i", 0.3476, 0, 0.5969], ["Np", "2a", 0, 0, 0], ["Cl", "4i", 0.1253, 0, 0.7364], ["Cl", "4i", 0.4144, 0, 0.199], ["Cl", "8j", 0.1463, 0.1953, 0.2486]], "relaxed_in": "r²SCAN+rVV10", "starting_structure": "a calculated one from the Alexandria database"}, "ground_state": {"method": "r²SCAN+rVV10", "program": "dft", "energy_above_hull_meV_per_atom": 33, "magnetic_order": "ferromagnetic", "kind_of_order_is_decided_in_this_method": false}, "notes_on_the_results": {"notes": ["Every transition is moved up by 1.48 eV, which makes the least direct gap 3.16 eV, as in HSE06. That is also its band gap, to within 0.02 eV.", "The transition across r²SCAN+rVV10's least direct gap, at the zone-boundary point k = (1, 0, −0.5), is forbidden or nearly so: its Kane energy 2|p|²/m is under 0.01 eV. The first transition at that point whose mean Kane energy is 1 eV or more lies 2.07 eV higher.", "Some polarisation reaches 1 per μm at 3.23 eV, and at 3.39 eV all of them do, a spread of 0.16 eV. The first polarisation lies at 52° from a and the last at 7° from c, 63° apart. In between, the strongest absorption falls back to 1.3 per μm, at 3.31 eV.", "Up to 10 eV, the mean ε₂, smoothed by 0.1 eV, has peaks of 0.18 at 3.4 eV, 0.91 at 4.6 eV and 6.3 at 7.8 eV.", "Sunlight (AM1.5G) offers 1.2 mA/cm² above the band gap of 3.15 eV, of which a film 500 nm thick on a mirror, with no reflection at its front, absorbs 0.5. With only the radiative loss of a perfect absorber with that gap, a film's efficiency would be 1.4%.", "The remaining notes are on the crystal's structure and ground state.", "The magnetic order is undecided, since the lowest states are too close to rank with confidence."]}, "run_times": {"this_property": ["HSE06 single point with band energies, 2 runs (11 atoms, 30 k-points, bands at 7 k-points, spin-polarised): 4.4 to 8.8 min each on 16 vCPUs (Intel Xeon).", "PBEsol+U single point, 2 runs (11 atoms, 9 k-points, spin-polarised): 13 to 24 s each on 4 vCPUs (Intel Xeon).", "PBEsol+U search for the lowest filling of the orbitals (11 atoms, 9 k-points, spin-polarised, light settings): 49 s on 4 vCPUs (Intel Xeon).", "r²SCAN+rVV10 single point with independent-particle optics, 2 runs (11 atoms, 160 k-points, spin-polarised): 4.0 min (1 k-point for the optics, 33 empty bands) and 9.1 min (70 empty bands, k·p interpolation between the k-points) on 16 vCPUs (Intel Xeon).", "Together these used 7.1 vCPU-hours."]}}